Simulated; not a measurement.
{"formula": "Ca2CoAuN", "space_group": "P4/mmm", "property": "magnetic moments under pressure", "method": {"name": "r²SCAN, from cells of slightly less and more volume with the shape and atoms relaxed, at 0 K", "program": "dft", "known_error": "In our tests of r²SCAN on three strongly magnetic metals, the net moment's fall with pressure was within 12% of the measured one in two of them, but three times too small in YFe₂, and in 29 crystals whose d ln m/d ln V was 1 or more, another meta-GGA found no magnetic order in half, and typically differed by a factor of two in the rest."}, "notes": ["The values leave out spin–orbit coupling.", "The remaining notes are on the crystal's structure and ground state.", "r²SCAN can give a metal moments that are too large, or that the real one lacks, and can choose the wrong order."], "values": {"log_moment_slope_with_log_volume": 1.02, "hydrostatic_bulk_modulus_GPa": 79.2}, "structure": {"cell": {"a": 5.029, "c": 3.548}, "sites": [["Ca", "2e", 0, 0.5, 0.5], ["Co", "1a", 0, 0, 0], ["Au", "1c", 0.5, 0.5, 0], ["N", "1b", 0, 0, 0.5]], "relaxed_in": "r²SCAN", "starting_structure": "a calculated one from the Open Quantum Materials Database"}, "ground_state": {"method": "r²SCAN", "program": "dft", "energy_above_hull_meV_per_atom": 28, "magnetic_order": "antiferromagnetic"}, "notes_on_the_results": {"notes": ["With 2% less and more volume (steps of 0.02 in ln V), and the shape and atoms relaxed, in the same magnetic order, the pressure changes by +1.66 and −1.51 GPa, which is a bulk modulus of 79.2 GPa. Each 1% of volume changes a by 0.41% and c by 0.17%.", "The integral of the spin density's size, which is 0.32 μB per atom, changes by −2.06% when squeezed and by +2.01% when stretched, so d ln m/d ln V is 1.02."]}, "run_times": {"this_property": ["r²SCAN relaxation in a fixed cell, 5 runs (10 atoms, 490 k-points, spin-polarised, 1 step): 8 to 18 s each on 16 vCPUs, summing to 59 s."]}}